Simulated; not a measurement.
{"formula": "Ca3Mg7Ag4", "space_group": "C2/m", "property": "plasma frequency and Fermi velocity", "method": {"name": "r²SCAN", "program": "The DFT code and BoltzTraP2 26.3.1", "known_error": "In our tests on 28 metals, its plasma frequencies missed the measured ones by 13% in the median and were mostly too high, most of all in the magnets Fe and FeSn, at 1.7 and 2.6 times the measured."}, "notes": ["BoltzTraP2 interpolated the bands from 3989 irreducible k-points. The sums over the Fermi surface are at 300 K, without spin–orbit coupling. The plasma frequency is Drude's, unscreened. All electrons are taken to have one mean free path λ, which isn't calculated. Correlations that make electrons heavier are left out."], "values": {"plasma_frequency_eV": 4.7, "rms_fermi_velocity_1e5_m_per_s": 6.46, "resistivity_times_mean_free_path_1e-16_ohm_m2": 15.6, "lowest_plasma_frequency_eV": 3.81, "highest_plasma_frequency_eV": 5.57, "resistivity_times_mean_free_path_along_best_axis_1e-16_ohm_m2": 11.7, "resistivity_times_mean_free_path_along_worst_axis_1e-16_ohm_m2": 21.8}, "structure": {"cell": {"a": 16.885, "b": 4.487, "c": 10.653, "beta": 124.35}, "sites": [["Ca", "2a", 0, 0, 0], ["Ca", "4i", 0.3082, 0, 0.297], ["Mg", "2c", 0, 0, 0.5], ["Mg", "4i", 0.1652, 0, 0.4285], ["Mg", "4i", 0.3183, 0, 0.9825], ["Mg", "4i", 0.4888, 0, 0.7036], ["Ag", "4i", 0.1121, 0, 0.8237], ["Ag", "4i", 0.3364, 0, 0.7352]], "relaxed_in": "r²SCAN", "starting_structure": "a calculated one from the Alexandria database"}, "ground_state": {"method": "r²SCAN", "program": "dft", "energy_above_hull_meV_per_atom": 18, "magnetic_order": "none"}, "notes_on_the_results": {"notes": ["The plasma frequency is 5.57 eV along b, 4.54 at 13° from the normal to the bc plane and 3.81 at 13° from c, with a root mean square of 4.70. On their own k-mesh, these sums have 0.48 states per eV and atom at the Fermi level.", "The resistivity times λ is 11.7 × 10⁻¹⁶ Ω m² along b, 16.4 at 16° from the normal to the bc plane and 21.8 at 16° from c, with a harmonic mean of 15.6."]}, "run_times": {"this_property": ["r²SCAN single point with band energies, 13 runs (14 atoms, 135 k-points): from 15 s (bands at 184 k-points) to 51 s (bands at 997 k-points) on 16 vCPUs (AMD EPYC), summing to 7.8 min.", "BoltzTraP2, band interpolation and Boltzmann transport, 4 runs (14 atoms, 9 bands): from 6 s (69 irreducible k-points) to 14 s (1,256 irreducible k-points) on 4 vCPUs (AMD EPYC), summing to 38 s.", "BoltzTraP2, band interpolation and Boltzmann transport (14 atoms, 9 bands, 3,989 irreducible k-points): 40 s on 32 vCPUs (AMD EPYC).", "Together these used 2.5 vCPU-hours."]}}